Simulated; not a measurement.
{"formula": "SrCl2", "space_group": "Fm-3m", "property": "the optical frequencies, with the atoms that move in each", "method": {"name": "lattice dynamics at Γ, starting from the crystal as relaxed in r²SCAN", "program": "our DFT code", "run_in": "r²SCAN", "as_run": ["Our DFT code calculated the vibrations at Γ by perturbation theory in r²SCAN, for the relaxed crystal."], "in_general": "The harmonic frequencies at the zone centre of the primitive cell are calculated in the ground state's own method and magnetic order, for a metal or an insulator. They leave out the longitudinal shift, anharmonicity and the rest of the zone, so they can't show that a crystal is stable. Against 15 or more crystals' measurements, r²SCAN's and HSE06's highest frequency was typically 2 or 3% off, more if soft. Our DFT code gives the force constants, or VASP the forces on displaced atoms, from which our own scripts take them. The scripts impose the crystal's symmetry and the acoustic sum rule, and find the modes."}, "notes": ["Our DFT code calculated the vibrations at Γ by perturbation theory in r²SCAN, for the relaxed crystal."], "structure": {"cell": {"a": 6.995}, "sites": [["Sr", "4a", 0, 0, 0], ["Cl", "8c", 0.25, 0.25, 0.25]], "relaxed_in": "r²SCAN", "starting_structure": "a measured one from the Crystallography Open Database"}, "values": {"lowest_optical_vibration_at_Γ_in_cm⁻¹": 139, "highest_vibration_at_Γ_without_the_longitudinal_shift_in_cm⁻¹": 183}, "notes_on_the_results": {"notes": ["Optical vibrations at Γ in cm⁻¹, each with the element that has the largest share of its kinetic energy: 139 (×3, 55% Cl), 183 (×3, 100% Cl). In a polar crystal these are the transverse frequencies.", "Each element's frequency in cm⁻¹, if one of its atoms moved in every primitive cell, all in step, with the other atoms held, as a root mean square over sites and directions: Sr 93 and Cl 149. The root mean square of all the frequencies at Γ, with the three acoustic ones as zero, is 133 cm⁻¹."]}, "run_times": {"this_calculation": ["Our DFT code, r²SCAN DFPT Γ-point phonons with their ground state (3 atoms, 5×5×5 k-mesh): 8 s on 4 vCPUs (Intel Xeon)."]}}